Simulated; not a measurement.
{"material": "amorphous Zr₀.₈Ta₀.₂O₂.₁ on monolayer WSe₂", "family": "amorphous insulators on monolayer channels", "design": {"channel": "WSe2", "host": "Zr", "guest": "Ta", "share": 0.2, "nitrogen": 0}, "what": "one cell of amorphous Zr₀.₈Ta₀.₂O₂.₁", "formula": "Ta6Zr24O63", "method": "Quenched from the melt with the learned potential PET-MAD, which also gave the vibrations, and relaxed with its cell in r²SCAN (our DFT code). The gap with vibrations is from one snapshot, so its difference from the gap at rest is noisy. A gap is at Γ. It passes over one filled level for every 20 anions, and up to as many empty ones that are spread over fewer than ten atoms. The optical permittivity is from r²SCAN in VASP.", "check_against_measurements": {"summary": "This method failed its check, against 20 barriers for holes by photoemission on MoS₂ and WS₂ of one or more layers. A change of insulator was 1.31 eV off (root mean square), where 0.5 was allowed and predicting no change gives 1.28. The values were 1.0 eV off, and the worst, one each of TiO₂ and ZnO, 2.5 eV. Three changes of channel on silica were 0.95 eV off, against 0.57. Six conduction edges by internal photoemission were from 0.4 eV too low to 1.4 eV too high. These figures are from before hydrogen was tethered to the anions in the melt. The channel's gap, which the barrier for electrons subtracts, is unchecked, as are the density, the permittivity and the bonds.", "properties": {}}, "caveats": ["By our own rule, a cell is partly crystallised if its cations' strongest Bragg peak is over half a perfect crystal's. Glassy ones have 0.15 to 0.4 of it, and some lie between.", "The hybrid's gaps of these glasses can miss those of real films by about 2 eV either way. Silica's is 9.9 eV against a measured 8.9 (Afanas'ev and Stesmans, 2000)."], "quench_ps": 13.8, "partly_crystallised": false, "density_g_cm3": 5.498, "optical_permittivity_zz": 4.2, "gap_ev": {"r2scan": 4.154, "hse06": 5.221, "dielectric_dependent_pbe0": 5.88, "dielectric_dependent_pbe0_with_vibrations": 5.813}, "cations": {"Ta": {"anions_around": 5.5, "median_bond_angstrom": 1.96}, "Zr": {"anions_around": 6.375, "median_bond_angstrom": 2.126}}, "largest_force_left_ev_angstrom": 0.045, "structure_from_learned_potential": {"lattice_angstrom": [[10.923, 0.0, 0.0], [0.0, 10.923, 0.0], [0.0, 0.0, 10.923]], "sites_fractional": [["O", 0.6745, 0.3162, 0.9448], ["Ta", 0.6012, 0.764, 0.9388], ["O", 0.3135, 0.2656, 0.6041], ["O", 0.9334, 0.1386, 0.5517], ["O", 0.8424, 0.5941, 0.7914], ["O", 0.0681, 0.4991, 0.7839], ["O", 0.536, 0.4511, 0.491], ["O", 0.8954, 0.3759, 0.9791], ["Zr", 0.6056, 0.5455, 0.1388], ["Zr", 0.3608, 0.7294, 0.7844], ["Zr", 0.4479, 0.4376, 0.906], ["Zr", 0.2907, 0.9252, 0.2015], ["O", 0.7125, 0.8807, 0.271], ["O", 0.4757, 0.4367, 0.0834], ["O", 0.1428, 0.2748, 0.8539], ["Zr", 0.957, 0.4604, 0.6291], ["Zr", 0.0803, 0.731, 0.4852], ["Ta", 0.3361, 0.876, 0.5184], ["O", 0.2047, 0.7338, 0.8592], ["O", 0.7224, 0.4154, 0.211], ["O", 0.6882, 0.2659, 0.414], ["O", 0.1249, 0.264, 0.3421], ["O", 0.2941, 0.0417, 0.5577], ["Ta", 0.0609, 0.6866, 0.1502], ["O", 0.993, 0.8736, 0.8063], ["Zr", 0.2135, 0.3873, 0.7294], ["Zr", 0.7834, 0.2741, 0.106], ["Zr", 0.1204, 0.1077, 0.9327], ["O", 0.2659, 0.4647, 0.9117], ["O", 0.6949, 0.5893, 0.9826], ["O", 0.9346, 0.7971, 0.1667], ["O", 0.0188, 0.6155, 0.9929], ["Zr", 0.0316, 0.6989, 0.8241], ["Zr", 0.7982, 0.1823, 0.8304], ["O", 0.6616, 0.7745, 0.4953], ["Zr", 0.9459, 0.9934, 0.6708], ["O", 0.111, 0.2484, 0.0703], ["O", 0.0957, 0.541, 0.5148], ["Zr", 0.5786, 0.0748, 0.3327], ["O", 0.969, 0.1186, 0.816], ["O", 0.5487, 0.7226, 0.1274], ["O", 0.9198, 0.2432, 0.2244], ["O", 0.7114, 0.0337, 0.4639], ["O", 0.2843, 0.4251, 0.4075], ["Zr", 0.625, 0.9307, 0.6218], ["O", 0.8931, 0.7137, 0.4332], ["O", 0.4992, 0.9313, 0.4522], ["O", 0.921, 0.0239, 0.3041], ["O", 0.7191, 0.869, 0.0049], ["O", 0.5174, 0.0738, 0.6868], ["Zr", 0.0835, 0.418, 0.9857], ["O", 0.4505, 0.8358, 0.6542], ["Zr", 0.8541, 0.1863, 0.4028], ["Zr", 0.8421, 0.8836, 0.4146], ["O", 0.0847, 0.4853, 0.1663], ["O", 0.02, 0.9064, 0.5135], ["O", 0.9098, 0.3906, 0.4229], ["O", 0.4174, 0.6847, 0.4343], ["O", 0.8151, 0.8775, 0.6078], ["O", 0.7517, 0.0489, 0.7249], ["O", 0.6626, 0.7739, 0.765], ["Ta", 0.3662, 0.1373, 0.7174], ["Zr", 0.0848, 0.4458, 0.3547], ["O", 0.4632, 0.8524, 0.9006], ["O", 0.2172, 0.0587, 0.3138], ["Zr", 0.0759, 0.128, 0.2072], ["Ta", 0.3904, 0.5274, 0.499], ["Zr", 0.7106, 0.446, 0.4078], ["O", 0.7046, 0.1204, 0.2075], ["Zr", 0.2788, 0.2026, 0.4275], ["O", 0.2265, 0.041, 0.0797], ["O", 0.2444, 0.8377, 0.3768], ["O", 0.5998, 0.4673, 0.7791], ["Zr", 0.5659, 0.7776, 0.3227], ["O", 0.4396, 0.1891, 0.3545], ["O", 0.7767, 0.5231, 0.5624], ["Zr", 0.7833, 0.6924, 0.6309], ["O", 0.0818, 0.3332, 0.6143], ["O", 0.995, 0.0264, 0.0678], ["O", 0.2315, 0.7693, 0.6109], ["O", 0.3967, 0.2755, 0.8172], ["O", 0.6298, 0.5997, 0.3179], ["Ta", 0.7469, 0.4607, 0.8569], ["O", 0.3436, 0.538, 0.6678], ["O", 0.2007, 0.7778, 0.126], ["Zr", 0.8236, 0.9679, 0.1214], ["O", 0.0949, 0.6454, 0.3173], ["O", 0.83, 0.3486, 0.74], ["O", 0.256, 0.0485, 0.813], ["O", 0.976, 0.6783, 0.6428], ["O", 0.4704, 0.9389, 0.23], ["O", 0.4696, 0.6252, 0.891], ["O", 0.7908, 0.1143, 0.9987]]}, "structure_after_r2scan": {"lattice_angstrom": [[10.978, -0.473, 0.005], [-0.473, 10.833, 0.126], [0.005, 0.126, 10.898]], "sites_fractional": [["O", 0.687, 0.2796, 0.9559], ["Ta", 0.6081, 0.7576, 0.9312], ["O", 0.2845, 0.2604, 0.5991], ["O", 0.9497, 0.1479, 0.584], ["O", 0.8526, 0.573, 0.7866], ["O", 0.0623, 0.4804, 0.7937], ["O", 0.5141, 0.4696, 0.4828], ["O", 0.8932, 0.3809, 0.9922], ["Zr", 0.6095, 0.5442, 0.1428], ["Zr", 0.3708, 0.723, 0.7723], ["Zr", 0.442, 0.4257, 0.9056], ["Zr", 0.2779, 0.9339, 0.1755], ["O", 0.7316, 0.8824, 0.2641], ["O", 0.48, 0.425, 0.0794], ["O", 0.1083, 0.2645, 0.8438], ["Zr", 0.9324, 0.4517, 0.6396], ["Zr", 0.0793, 0.7415, 0.4737], ["Ta", 0.3428, 0.876, 0.4963], ["O", 0.218, 0.7395, 0.8527], ["O", 0.7166, 0.4239, 0.2273], ["O", 0.6946, 0.2817, 0.4425], ["O", 0.0939, 0.2508, 0.3759], ["O", 0.2966, 0.0428, 0.5287], ["Ta", 0.0509, 0.6607, 0.1539], ["O", 0.964, 0.8136, 0.7602], ["Zr", 0.2054, 0.3804, 0.7299], ["Zr", 0.7672, 0.2693, 0.1299], ["Zr", 0.128, 0.0979, 0.9412], ["O", 0.2627, 0.4575, 0.904], ["O", 0.7043, 0.5745, 0.9831], ["O", 0.926, 0.7678, 0.1455], ["O", 0.0279, 0.6025, 0.9893], ["Zr", 0.0525, 0.6713, 0.8144], ["Zr", 0.8059, 0.1548, 0.8592], ["O", 0.6686, 0.806, 0.4953], ["Zr", 0.0014, 0.9935, 0.6717], ["O", 0.119, 0.2419, 0.0698], ["O", 0.1977, 0.5952, 0.452], ["Zr", 0.5819, 0.1316, 0.3778], ["O", 0.9602, 0.0596, 0.8444], ["O", 0.5649, 0.7207, 0.1092], ["O", 0.9113, 0.2662, 0.2434], ["O", 0.7289, 0.0601, 0.4786], ["O", 0.285, 0.4075, 0.3903], ["Zr", 0.6268, 0.942, 0.6298], ["O", 0.8869, 0.738, 0.4635], ["O", 0.5088, 0.954, 0.4403], ["O", 0.9155, 0.0413, 0.312], ["O", 0.7409, 0.8661, 0.9845], ["O", 0.4965, 0.0856, 0.6609], ["Zr", 0.08, 0.4094, 0.9869], ["O", 0.4552, 0.837, 0.6417], ["Zr", 0.8707, 0.2085, 0.4328], ["Zr", 0.8352, 0.9062, 0.4313], ["O", 0.1013, 0.4793, 0.173], ["O", 0.0349, 0.9212, 0.5069], ["O", 0.9114, 0.4011, 0.4518], ["O", 0.42, 0.7065, 0.428], ["O", 0.8242, 0.9146, 0.6244], ["O", 0.6985, 0.0444, 0.7726], ["O", 0.6712, 0.7598, 0.7589], ["Ta", 0.344, 0.1303, 0.6977], ["Zr", 0.095, 0.4495, 0.3738], ["O", 0.482, 0.8475, 0.8839], ["O", 0.219, 0.0848, 0.2732], ["Zr", 0.0522, 0.146, 0.2189], ["Ta", 0.3641, 0.5425, 0.4869], ["Zr", 0.6887, 0.4694, 0.4238], ["O", 0.6536, 0.145, 0.2182], ["Zr", 0.2728, 0.2067, 0.414], ["O", 0.2724, 0.0263, 0.017], ["O", 0.227, 0.8473, 0.3703], ["O", 0.6001, 0.4333, 0.7986], ["Zr", 0.5669, 0.7954, 0.3131], ["O", 0.4392, 0.2242, 0.358], ["O", 0.7695, 0.5385, 0.5727], ["Zr", 0.8138, 0.7158, 0.6489], ["O", 0.0996, 0.4041, 0.5799], ["O", 0.035, 0.0027, 0.0924], ["O", 0.2325, 0.7849, 0.6054], ["O", 0.3658, 0.2618, 0.8134], ["O", 0.6252, 0.6162, 0.316], ["Ta", 0.7505, 0.4411, 0.8735], ["O", 0.339, 0.5424, 0.6613], ["O", 0.1891, 0.7649, 0.1387], ["Zr", 0.847, 0.9314, 0.1179], ["O", 0.0212, 0.623, 0.3259], ["O", 0.8295, 0.3265, 0.7549], ["O", 0.1949, 0.0403, 0.7604], ["O", 0.0086, 0.6348, 0.6226], ["O", 0.4409, 0.8971, 0.2223], ["O", 0.4762, 0.615, 0.8793], ["O", 0.8282, 0.111, 0.0451]]}, "run_times": ["r²SCAN and HSE06 on the channel in our DFT code, 2 runs (3 to 12 atoms): 24 to 45 s each on 16 vCPUs (AMD EPYC, Intel Xeon).", "melt, quench and vibrations of the glass with PET-MAD, 6 runs (93 atoms): 1,764 to 1,951 s each on 4 vCPUs (AMD EPYC).", "r²SCAN relaxation of the glass in our DFT code, 6 runs (93 atoms): 109 to 373 s each on 16 vCPUs (AMD EPYC, Intel Xeon).", "levels of the glass in our DFT code, once with HSE06 and twice with dielectric-dependent PBE0, 6 runs (93 atoms): 173 to 375 s each on 16 vCPUs (AMD EPYC).", "melt and quench of the film with PET-MAD, 16 runs (136 atoms): 1,748 to 2,314 s each on 4 vCPUs (AMD EPYC).", "relaxation of the sheet on the film with PET-MAD and D3, 16 runs (172 atoms): 433 to 1,012 s each on 4 vCPUs (AMD EPYC).", "r²SCAN+rVV10 relaxation of the stack in our DFT code, 16 runs (172 atoms): 80 to 228 s each on 16 vCPUs (AMD EPYC, Intel Xeon)."]}